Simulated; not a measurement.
{"formula": "Sr3Al3Ge2SbO14", "space_group": "P321", "property": "Bader charges", "method": {"name": "r²SCAN, with Bader's analysis of the density", "program": "our DFT code", "known_error": "In our tests on over 100 crystals, our DFT code's and VASP's mean charges of an element differed by 0.01 e in the median, and by about 0.3 e at most, in perchlorates, where our DFT code's match a calculation with all the electrons."}, "notes": ["Sites are numbered by element in the order of the structure's list, and are given only where an element's atoms differ by 0.05 e or more.", "A Bader charge is not an oxidation state: in a salt it's usually smaller, and in an alloy it also counts how the atoms share the space.", "Our own script averages the atoms' charges, and gives any maximum of the density on a bond between two like atoms of a non-metal or metalloid to those atoms.", "The values leave out spin–orbit coupling.", "The remaining notes are on the crystal's structure and ground state.", "The gap in r²SCAN is typically 20 to 30% too narrow, by our tests."], "structure": {"cell": {"a": 8.311, "c": 5.051}, "sites": [["Sr", "3e", 0.4259, 0, 0], ["Al", "3f", 0.7512, 0, 0.5], ["Ge", "2d", "1/3", "2/3", 0.4771], ["Sb", "1a", 0, 0, 0], ["O", "2d", "1/3", "2/3", 0.8167], ["O", "6g", 0.0969, 0.2194, 0.7633], ["O", "6g", 0.1586, 0.6998, 0.3339]], "relaxed_in": "r²SCAN", "starting_structure": "a calculated one from the Materials Cloud three-dimensional crystals database, as copied in the data set Massive Atomic Diversity"}, "values": {"mean_charges_e": {"Sr": 1.68, "Al": 2.57, "Ge": 2.43, "Sb": 3.11, "O": -1.48}, "charges_of_unlike_sites_e": {"O1": -1.36, "O2": -1.51, "O3": -1.49}, "mean_basin_volumes_Å3": {"Sr": 17.1, "Al": 3.5, "Ge": 8.0, "Sb": 8.7, "O": 15.4}}, "ground_state": {"method": "r²SCAN", "program": "our DFT code", "energy_above_hull_meV_per_atom": 0, "magnetic_order": "none"}, "run_times": {"this_property": ["Our DFT code, r²SCAN single point with Bader charges (23 atoms, 180 k-points): 64 s on 4 vCPUs (Intel Xeon)."]}}